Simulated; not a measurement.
{"formula": "MgCuAu4Al2", "space_group": "R-3m", "property": "relaxed structure and formation energy", "method": {"name": "r²SCAN", "program": "our DFT code", "known_error": "On alloys and other crystals with few anions or none in our tests, it missed measured formation enthalpies by 0.05 eV per atom and volumes by 1.5% on average. Its competing phases and elements may have used any of our builds. Put on one zero, their energies agreed within 0.13 meV per atom in nine of ten, but about one magnetic run in fifty ended in another state."}, "notes": ["A learned potential took the relaxation's first steps, and DFT finished it. No distortion of lower symmetry was looked for, except any that an order of spins or orbitals brings, so the crystal may be unstable against one.", "The values with spin–orbit coupling rest on a further run, with no atom moved. All the others leave it out. In our tests on six compounds, our DFT code and VASP differed by 0.01 eV per atom on average in the coupling's effect on the formation energy.", "The hull is built from a list of measured and predicted phases of these elements, in the same method. Most of those were relaxed by a learned potential and then loosely by DFT, which in a few left the potential's cell as it was.", "In our tests the cohesive energies of 22 transition metals missed by 0.4 eV per atom on average, and a compound carries its elements' errors in proportion.", "The states at the Fermi level are averaged over about 0.1 eV.", "A label such as Au1 counts that element's sites, in the structure's order.", "The formation energy is relative to hcp Mg, fcc Cu, fcc Au and fcc Al.", "Our list of phases has no other structure of this formula, so none was compared."], "values": {"formation_energy_eV_per_atom": -0.364, "energy_above_hull_meV_per_atom": 38, "cohesive_energy_eV_per_atom": 3.67, "band_gap_eV": 0.0, "states_at_fermi_level_per_eV_per_atom": 0.24, "unenhanced_sommerfeld_coefficient_mJ_per_K2_per_mol_of_atoms": 0.57, "density_g_per_cm3": 12.17, "volume_Å3_per_atom": 15.86, "magnetic_order": "none", "formation_energy_with_spin_orbit_eV_per_atom": -0.379, "band_gap_with_spin_orbit_eV": 0.0, "states_at_fermi_level_with_spin_orbit_per_eV_per_atom": 0.24, "dimensions_of_bonding": 3, "is_polar": false, "nearest_neighbours_Å": {"Au–Al": 2.68, "Cu–Au": 2.69, "Mg–Au": 2.76}, "neighbours": {"Mg": "8 Au (6 at 2.76 and 2 at 2.77 Å) and 6 Al at 3.19 Å", "Cu": "8 Au (2 at 2.69 and 6 at 2.73 Å) and 6 Al at 3.14 Å", "Au1": "4 Al (1 at 2.68 and 3 at 2.74 Å), 3 Cu at 2.73 Å, 1 Mg at 2.77 Å and 6 Au (3 at 3.13 and 3 at 3.15 Å)", "Au2": "1 Cu at 2.69 Å, 4 Al (3 at 2.74 and 1 at 2.83 Å), 3 Mg at 2.76 Å and 6 Au (3 at 3.15 and 3 at 3.23 Å)", "Al": "8 Au (1 at 2.68, 6 at 2.74 and 1 at 2.83 Å), 3 Cu at 3.14 Å and 3 Mg at 3.19 Å"}, "lowest_mixture_of_other_formulas": [{"formula": "MgAu2Al", "space_group": "P6_3/mmc", "share_of_atoms": 0.333, "formation_energy_eV_per_atom": -0.532, "structure_is_by_analogy": true}, {"formula": "Cu2AuAl", "space_group": "Pmmn", "share_of_atoms": 0.25, "formation_energy_eV_per_atom": -0.245, "structure_is_by_analogy": true}, {"formula": "Au7Al4", "space_group": "P2_1/m", "share_of_atoms": 0.229, "formation_energy_eV_per_atom": -0.349, "structure_is_from": "our own calculations"}, {"formula": "Mg2Au6Al", "space_group": "P4_2/mnm", "share_of_atoms": 0.188, "formation_energy_eV_per_atom": -0.443, "structure_is_from": "Alexandria"}], "energy_above_that_mixture_meV_per_atom": 38}, "structure": {"cell": {"a": 4.475, "c": 21.945}, "sites": [["Mg", "3a", 0, 0, 0], ["Cu", "3b", 0, 0, 0.5], ["Au", "6c", 0, 0, 0.1263], ["Au", "6c", 0, 0, 0.3774], ["Al", "6c", 0, 0, 0.2483]], "relaxed_in": "r²SCAN", "before_relaxation": {"source": "a calculated one from the Alexandria database", "space_group": "R-3m", "cell": {"a": 4.512, "c": 22.378}, "sites": [["Mg", "3a", 0, 0, 0], ["Cu", "3b", 0, 0, 0.5], ["Au", "6c", 0, 0, 0.1257], ["Au", "6c", 0, 0, 0.3779], ["Al", "6c", 0, 0, 0.2477]]}}, "notes_on_the_results": {"notes": ["No lower state came from starting with parallel spins."]}, "run_times": {"relaxation_and_ground_state": ["The learned potential PET-MAD, first guess at the structure, which DFT may not use (8 atoms): 12 s on 4 vCPUs (AMD EPYC).", "Our DFT code, r²SCAN single point, 5 runs (8 atoms): from 7 s (256 k-points, light settings) to 14 s (864 k-points) on 4 vCPUs, summing to 50 s.", "Our DFT code, r²SCAN relaxation (8 atoms, 338 k-points, 5 steps): 20 s on 4 vCPUs (AMD EPYC).", "Our DFT code, r²SCAN single point with band energies (8 atoms, 392 k-points, bands at 180 k-points): 7 s on 16 vCPUs (AMD EPYC).", "Our DFT code, r²SCAN single point with density of states (8 atoms, 196 k-points, 1,568-point k-mesh for the density of states): 13 s on 4 vCPUs (AMD EPYC).", "Our DFT code, r²SCAN+SOC single point with density of states (8 atoms, 196 k-points, 1,568-point k-mesh for the density of states): 18 s on 16 vCPUs (AMD EPYC).", "Together these used 13 vCPU-minutes."]}}